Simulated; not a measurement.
{"formula": "Na2CaSbH", "space_group": "P4/mmm", "property": "spin–orbit splittings at the band edges", "method": {"name": "r²SCAN with spin–orbit coupling", "program": "dft", "known_error": "In our tests on 11 semiconductors with no atom heavier than tellurium, r²SCAN's split-off energies were typically 5% under the measured ones (in Carrier and Wei, arXiv:cond-mat/0403409), while its gaps are usually too narrow, and its spin splittings have had only one test against measurement (Sakano et al., arXiv:1205.3005)."}, "notes": ["The bands, and so the gap, were made self-consistent with spin–orbit coupling, with no atom moved.", "The crystal has an inversion, which with time reversal keeps every level twofold, so no band's spins are split.", "The remaining notes are on the crystal's structure and ground state.", "With spin–orbit coupling a gap in r²SCAN is usually too narrow, so it needn't be nearer the real one than the gap without."], "caution": "The crystal's structure or ground state is in some doubt; see the notes after the results.", "values": {"r²SCAN_gap_without_the_coupling_eV": 0.92, "r²SCAN_gap_with_the_coupling_eV": 0.75, "valence_top_at": "Z", "conduction_bottom_at": "A", "valence_spin_splitting_meV": 0, "valence_spin_splitting_coefficient_α_eV_Å": 0, "conduction_spin_splitting_meV": 0, "conduction_spin_splitting_coefficient_α_eV_Å": 0}, "structure": {"cell": {"a": 4.638, "c": 5.025}, "sites": [["Na", "2e", 0, 0.5, 0.5], ["Ca", "1a", 0, 0, 0], ["Sb", "1c", 0.5, 0.5, 0], ["H", "1b", 0, 0, 0.5]], "relaxed_in": "r²SCAN", "starting_structure": "a calculated one from the Alexandria database"}, "ground_state": {"method": "r²SCAN", "program": "dft", "energy_above_hull_meV_per_atom": 20, "magnetic_order": "none"}, "notes_on_the_results": {"notes": ["Without the coupling, neither edge is a threefold level that lies clear of the other bands, so no split-off energy is given.", "The remaining notes are on the crystal's structure and ground state.", "Without spin–orbit coupling, a narrow gap in r²SCAN of a compound of Sb, Te, Hg or Tl can be too wide as well as too narrow."]}, "run_times": {"this_property": ["r²SCAN+SOC single point with band energies (5 atoms, 5×5×5 k-mesh, with a search for the band edges over many further k-points): 5 s on 16 vCPUs (Intel Xeon)."]}}